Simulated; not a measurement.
{"formula": "Ca2Ni3Cu", "space_group": "R-3m", "property": "Bader charges", "method": {"name": "r²SCAN, with Bader's analysis of the density", "program": "our DFT code", "known_error": "In our tests on over 100 crystals, our DFT code's and VASP's mean charges of an element differed by 0.01 e in the median, and by about 0.3 e at most, in perchlorates, where our DFT code's match a calculation with all the electrons."}, "notes": ["A Bader charge is not an oxidation state: in a salt it's usually smaller, and in an alloy it also counts how the atoms share the space.", "Our own script averages the atoms' charges, and gives any maximum of the density on a bond between two like atoms of a non-metal or metalloid to those atoms.", "Electrons between the atoms, as in an electride, count as an atom's unless the density has a maximum there."], "values": {"mean_charges_e": {"Ca": 1.25, "Ni": -0.66, "Cu": -0.53}, "mean_basin_volumes_Å3": {"Ca": 12.7, "Ni": 16.9, "Cu": 16.4}}, "structure": {"cell": {"a": 5.086, "c": 12.388}, "sites": [["Ca", "6c", 0, 0, 0.376], ["Ni", "9d", 0.5, 0, 0.5], ["Cu", "3a", 0, 0, 0]], "relaxed_in": "r²SCAN", "starting_structure": "a calculated one from the Alexandria database"}, "ground_state": {"method": "r²SCAN", "program": "our DFT code", "energy_above_hull_meV_per_atom": 5, "magnetic_order": "none"}, "run_times": {"this_property": ["Our DFT code, r²SCAN single point with Bader charges (6 atoms, 1,024 k-points): 20 s on 4 vCPUs (AMD EPYC)."]}}